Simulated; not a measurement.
{"formula": "Li4SeO5", "space_group": "C2/c", "property": "surface energy and band edges", "of": {"face": "(0 0 1)", "termination": "Li, with O at 0.13 Å and Li at 0.69 Å beneath it as cut"}, "method": {"name": "r²SCAN on a slab, with HSE06 for the band edges that are marked so", "program": "dft", "known_error": "In our tests on ten faces, ionisation energies were on average 0.4 eV off in HSE06 and 0.8 in r²SCAN, and up to 1.1 and 1.7 too low (MgO), and seven faces' affinities 0.3 and 0.4 eV off on average, and up to 0.9 and 1.2; the surface energy is untested."}, "notes": ["The cut breaks 24.1 Li–O (1.93 to 2.10 Å) bonds per nm², for the two new faces together.", "The slab is bare and stoichiometric. A learned potential (PET-OMat) chose its cut and starting positions, from which r²SCAN relaxed it, with its middle held. A reconstruction may have been missed.", "The remaining notes are on the crystal's structure and ground state.", "The gap in r²SCAN is typically 20 to 30% too narrow, by our tests."], "caution": "The crystal's structure or ground state is in some doubt; see the notes after the results.", "structure": {"cell": {"a": 8.692, "b": 5.725, "c": 7.797, "beta": 98.22}, "sites": [["Li", "8f", 0.1063, 0.1717, 0.4432], ["Li", "8f", 0.1984, 0.3354, 0.1464], ["Se", "4e", 0, 0.6714, 0.25], ["O", "4e", 0, 0.3711, 0.25], ["O", "8f", 0.0889, 0.1785, 0.9265], ["O", "8f", 0.178, 0.3288, 0.6596]], "relaxed_in": "r²SCAN", "starting_structure": "a calculated one from the Materials Project", "slab": {"atoms": 60, "thickness_A": 23.2, "surface_cell": {"a": 5.2, "b": 5.2, "gamma": 66.7}}}, "values": {"surface_energy_J_per_m2": 0.7, "ionisation_energy_eV": 5.75, "electron_affinity_eV": 2.28, "ionisation_energy_hse06_eV": 6.64, "electron_affinity_hse06_eV": 1.83, "gap_at_face_eV": 3.47, "tensile_surface_stress_averaged_over_directions_N_per_m": 0.1, "outer_atoms_move_out_from_slab_middle_A": {"Li": -0.21}}, "ground_state": {"method": "r²SCAN", "program": "dft", "energy_above_hull_meV_per_atom": 0, "magnetic_order": "none"}, "notes_on_the_results": {"notes": ["The remaining notes are on the crystal's structure and ground state.", "Learned potentials relaxed some other structures of this formula and put them higher, and DFT didn't calculate them, so one may still be lower."]}, "run_times": {"this_property": ["The learned potential PET-OMat, first guess at the structure, which DFT may not use (20 atoms): 11 s on 4 vCPUs (AMD EPYC).", "The learned potential PET-OMat, screening and relaxations of candidate slabs, 5 runs: from 96 s (at most 128 atoms, 1 face) to 8.1 min (at most 128 atoms, 14 faces) on 16 vCPUs (Intel Xeon), summing to 19 min.", "r²SCAN relaxation in a fixed cell, 6 runs (cell with vacuum): from 14 s (40 atoms, 16 k-points, 6 steps) to 42 s (100 atoms, 12 k-points, 5 steps) on 16 vCPUs, summing to 2.2 min.", "r²SCAN single point, 7 runs (cell with vacuum): from 9 s (40 atoms, 16 k-points) to 32 s (100 atoms, 12 k-points) on 16 vCPUs, summing to 2.0 min.", "r²SCAN single point, 5 runs: from 7 s (20 atoms, 4×4×4 k-mesh) to 23 s (60 atoms, 6 k-points, cell with vacuum) on 4 vCPUs (AMD EPYC), summing to 64 s.", "r²SCAN single point with band energies, 3 runs (cell with vacuum): from 35 s (60 atoms, 16 k-points, bands at 38 k-points) to 64 s (100 atoms, 12 k-points, bands at 29 k-points) on 16 vCPUs (AMD EPYC), summing to 2.5 min.", "r²SCAN single point with band energies, 2 runs (20 atoms, bands at 1 k-point): 5 s (30 k-points) and 5 s (36 k-points) on 4 vCPUs (AMD EPYC).", "HSE06 single point with band energies (20 atoms, 30 k-points, bands at 2 k-points): 14 s on 16 vCPUs (Intel Xeon).", "HSE06 single point, 3 runs (cell with vacuum): from 33 s (40 atoms, 9 k-points) to 55 s (60 atoms, 6 k-points) on 16 vCPUs (AMD EPYC), summing to 2.0 min.", "Together these used 7.6 vCPU-hours.", "These runs were for 3 cuts of its faces together."]}}